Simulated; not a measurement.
{"formula": "CoSb3", "space_group": "Im-3", "property": "sound speeds, the Debye temperature, and rough estimates of the thermal conductivity", "method": {"name": "Christoffel's equation for sound, starting from the crystal as relaxed in LAK", "program": "VASP 6.6.1", "run_in": "LAK", "by_quantity": ["Debye temperature, longitudinal speed of sound, transverse speed of sound: LAK, from the elastic constants"], "in_general": "The elastic constants, from strained cells in the ground state's own method, give the speeds and the Debye temperature. Cahill's model gives the conductivity of a glass, and Slack's formula a rough one for the crystal, with no scattering calculated and the anharmonicity guessed from Poisson's ratio. In our test on 51 measured crystals, with r²SCAN's elastic constants, Slack's was typically off by a factor of 2.6, either way. The ground state's own program gives the stresses. Our own scripts fit the elastic constants to them, and apply the published formulas."}, "structure": {"cell": {"a": 9.25}, "sites": [["Co", "8c", 0.25, 0.25, 0.25], ["Sb", "24g", 0, 0.1576, 0.3348]], "relaxed_in": "LAK", "starting_structure": "a measured one from the Crystallography Open Database"}, "values": {"longitudinal_sound_speed_of_a_polycrystal_in_km/s": 4.61, "shear_sound_speed_of_a_polycrystal_in_km/s": 2.87, "Debye_mean_of_the_sound_speeds_in_km/s": 3.16, "highest_sound_speed_in_any_direction_in_km/s": 4.84, "lowest_sound_speed_in_any_direction_in_km/s": 2.7, "acoustic_impedance_of_a_polycrystal_in_MRayl": 32.8, "Debye_temperature_from_the_elastic_constants_in_K": 323, "least_lattice_thermal_conductivity_at_300_K_by_Cahill's_model_in_W/(m_K)": 0.64, "lattice_thermal_conductivity_at_300_K_by_Slack's_formula_in_W/(m_K)": 12.1}, "notes_on_the_results": {"notes": ["Sound, from the elastic constants by VASP's LAK: in a polycrystal 4.61 km/s lengthwise and 2.87 in shear, from a bulk modulus of 72.8 GPa, a shear modulus of 58.7 GPa and a density of 7.12 g/cm³. Its acoustic impedance is 32.8 MRayl.", "The three waves' speeds in km/s are 4.84, 2.70 and 2.70 along a. Over all directions they range from 2.70 to 4.84.", "Debye temperature: 323 K, from a mean speed of 3.16 km/s, which is over the single crystal's directions and weights the slowest waves most.", "Cahill's model gives 0.64 W/(m K) at 300 K for the conductivity that its lattice would have as a glass, which is roughly the least that it could have.", "Slack's formula gives 12 W/(m K) at 300 K, for 16 atoms in the primitive cell and a Grüneisen parameter of 1.22, which is only guessed from Poisson's ratio, 0.18. No scattering of phonons was calculated."]}, "run_times": {"this_calculation": ["The learned potential PET-OMat, finite-difference Hessian to precondition DFT's relaxation, 2 runs (16 atoms): 9 to 10 s each on 4 vCPUs (AMD EPYC).", "VASP, LAK relaxation in a fixed cell for the elastic constants, 2 runs (16 atoms, 7×7×7 k-mesh): 43 min (3 steps) and 85 min (7 steps) on 32 vCPUs (Intel Xeon).", "Together these used 69 vCPU-hours."]}}